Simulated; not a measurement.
{"material": "amorphous Al₆₆B₂₃Si₁₁ oxide", "family": "silicate glasses and oxynitrides", "design": {"base": "Al", "second": "Si", "second_percent": 11, "third": "B", "third_percent": 23, "fourth": null, "fourth_percent": 0, "nitrogen": 0}, "nominal_atomic_percent": {"Al": 25.83, "B": 9.0, "O": 60.86, "Si": 4.31}, "method": "One cell of this glass, which learned potentials quenched from the melt and DFT then relaxed. One cell's values scatter about the glass's. Springs kept the hot anions from pairing. So fast a quench leaves more disorder than a real glass has, and the composition may really crystallise or unmix. VASP then calculated the cells in r²SCAN+rVV10 at one k-point, without spin. A cell counts as relaxed if no force is over 0.15 eV/Å. A learned potential proposes how the ions follow a strain or a field, and directions in which it slides are pinned. That can leave one cell's modulus a fifth too high. The moduli are Voigt's averages, an upper bound. Neighbours are counted within 1.32 times the cation's usual distance to its three nearest anions, and their means are over the cations. The mean bond length averages each kind of bond's median. The formation energy is from the elements' crystals and molecules, whose runs had their own cutoff and k-meshes, with no correction. The electrons' responses are plain r²SCAN's. The spectrum is of independent electrons on a finer mesh, with the empty bands raised by HSE06's shift. Tauc's line is fitted where α is 30,000 to 200,000 per cm, and no gap is given where it ends well below the cells' lowest transitions. The index is at 633 nm, from ε∞ in a finite field, with that spectrum's dispersion.", "check_against_measurements": {"summary": "Against measurements on dense films and bulk glasses of oxides and oxynitrides, this method's mean error, and its root-mean-square error in a change, were: density 1% low and 5% (45 cases); Young's modulus 18% low and 21% (29 cases); index 1% high and 3% (34 cases); dielectric constant κ 3% low and 37% (76 cases); Tauc gap 13% low and 23% (31 cases, and 1 with no value). Over amorphous materials of all sorts, they were 1% high and 2% for 50 bond lengths, and 1% high and 13% for 53 coordination numbers. No formation energy or thermal conductivity was compared.", "properties": {"density": {"bar": "met", "least_change_taken_as_resolved": "12%"}, "Young's modulus": {"bar": "missed, with an error in a change of 21% (23% among films), against a bar of 11% and 64% for predicting no change", "least_change_taken_as_resolved": "26%"}, "refractive index": {"bar": "missed, with an error in a change of 4.1% among films, against a bar of 3.5% and 19% for predicting no change", "least_change_taken_as_resolved": "7%"}, "dielectric constant κ": {"bar": "missed, with an error in a change of 37% (45% among films), against a bar of 15% and 90% for predicting no change", "least_change_taken_as_resolved": "57%"}, "Tauc gap": {"bar": "missed, with an error in a change of 23%, against a bar of 9% and 39% for predicting no change", "least_change_taken_as_resolved": "26%"}, "mean bond length": {"bar": "missed, with an error in a change of 2.7% among films, against a bar of 2% and 22% for predicting no change", "least_change_taken_as_resolved": "4%"}, "mean coordination number": {"bar": "missed, with an error in a change of 13% (15% among films), against a bar of 10% and 69% for predicting no change", "least_change_taken_as_resolved": "17%"}}}, "atoms_in_the_cell": {"Al": 26, "B": 8, "O": 61, "Si": 5}, "density_g_per_cm3": 2.915, "youngs_modulus_gpa": 126.684, "mean_coordination": 4.256, "mean_bond_length_angstrom": 1.724, "formation_energy_ev_per_atom": -3.01, "static_dielectric_constant": 6.769, "refractive_index": 1.636, "tauc_gap_ev": 5.975, "bulk_modulus_gpa": 93.925, "shear_modulus_gpa": 49.672, "electronic_dielectric_constant": 2.642, "hse06_gap_between_levels_at_gamma_ev": 5.702, "failures": [], "structure_from_the_learned_potential": {"cubic_cell_side_angstrom": 10.295, "positions_angstrom": {"Al": [[4.014, 1.682, 4.633], [4.824, 5.328, 8.58], [7.91, 0.358, 6.271], [9.985, 9.302, 8.511], [8.454, 6.892, 10.256], [6.541, 3.442, 3.211], [9.128, 3.496, 5.655], [4.44, 9.382, 2.57], [9.41, 9.693, 1.649], [4.383, 7.137, 5.986], [0.314, 1.139, 6.246], [7.876, 2.044, 0.742], [7.288, 9.319, 10.042], [1.578, 10.22, 3.255], [7.077, 3.154, 8.211], [4.961, 3.788, 5.872], [0.115, 4.128, 0.832], [7.302, 7.538, 5.297], [2.544, 9.288, 7.538], [5.688, 0.672, 7.893], [9.762, 9.008, 4.513], [1.742, 7.565, 3.895], [4.596, 4.61, 1.088], [3.186, 1.886, 7.349], [4.155, 0.148, 9.877], [0.408, 7.06, 1.589]], "B": [[3.459, 5.484, 4.491], [1.658, 4.837, 3.006], [1.372, 4.038, 7.034], [3.169, 7.027, 1.196], [2.434, 4.071, 9.278], [1.032, 0.674, 0.426], [5.533, 7.216, 0.513], [8.492, 5.351, 4.375]], "O": [[9.651, 5.091, 5.041], [6.304, 9.596, 6.906], [3.188, 9.317, 9.097], [7.037, 6.391, 6.592], [3.94, 0.378, 1.341], [6.072, 4.543, 2.014], [7.083, 1.617, 7.391], [9.497, 6.541, 7.419], [5.397, 2.82, 4.427], [0.669, 0.069, 4.773], [0.649, 0.307, 1.733], [1.912, 0.677, 7.074], [3.99, 3.04, 1.617], [6.751, 0.391, 4.801], [2.616, 1.465, 3.245], [3.74, 4.318, 9.611], [0.645, 7.624, 5.342], [1.054, 8.191, 7.739], [2.771, 8.874, 3.147], [2.281, 3.458, 7.977], [9.019, 1.746, 5.513], [6.188, 9.623, 2.403], [9.51, 0.147, 7.281], [4.447, 0.002, 4.18], [6.855, 2.753, 9.849], [4.157, 6.465, 7.542], [3.07, 6.775, 4.735], [1.151, 6.142, 2.99], [8.035, 6.57, 4.021], [0.372, 8.491, 3.059], [7.165, 1.857, 2.495], [3.756, 8.838, 6.305], [0.492, 0.013, 9.708], [4.596, 0.903, 6.343], [7.774, 4.116, 4.312], [4.251, 1.515, 8.714], [3.415, 5.802, 1.666], [8.42, 8.866, 5.589], [5.607, 4.026, 7.532], [8.209, 0.249, 0.617], [8.511, 8.476, 9.043], [1.424, 5.414, 6.887], [4.676, 5.337, 5.127], [5.287, 6.037, 10.176], [6.801, 7.735, 0.489], [9.687, 5.773, 0.793], [2.021, 1.637, 0.414], [5.628, 8.094, 5.003], [1.981, 7.541, 0.887], [9.399, 2.777, 0.73], [5.862, 10.1, 9.493], [1.084, 3.889, 2.292], [9.378, 8.1, 1.001], [7.731, 5.734, 9.11], [2.716, 4.552, 3.881], [8.306, 4.092, 7.229], [0.556, 3.125, 6.422], [8.66, 9.992, 3.216], [1.339, 4.39, 9.902], [4.452, 7.88, 1.171], [3.402, 2.891, 5.876]], "Si": [[3.081, 1.795, 1.68], [0.617, 6.85, 6.776], [8.119, 5.73, 7.563], [5.183, 9.699, 5.614], [7.134, 0.329, 3.226]]}}, "structure_relaxed_by_dft": {"cubic_cell_side_angstrom": 10.275, "positions_angstrom": {"Al": [[3.996, 1.692, 4.619], [4.821, 5.321, 8.574], [7.894, 0.351, 6.265], [9.968, 9.283, 8.5], [8.424, 6.866, 10.239], [6.525, 3.442, 3.199], [9.109, 3.481, 5.629], [4.427, 9.361, 2.566], [9.404, 9.669, 1.663], [4.378, 7.13, 5.967], [0.313, 1.139, 6.234], [7.866, 2.032, 0.741], [7.283, 9.297, 10.031], [1.577, 10.213, 3.253], [7.068, 3.147, 8.199], [4.961, 3.788, 5.862], [0.113, 4.113, 0.821], [7.287, 7.519, 5.25], [2.546, 9.264, 7.53], [5.674, 0.663, 7.884], [9.742, 8.999, 4.507], [1.731, 7.554, 3.889], [4.591, 4.608, 1.09], [3.18, 1.883, 7.341], [4.153, 0.142, 9.868], [0.387, 7.042, 1.59]], "B": [[3.456, 5.473, 4.479], [1.651, 4.822, 3.0], [1.374, 4.018, 7.015], [3.146, 7.015, 1.196], [2.43, 4.062, 9.268], [1.025, 0.697, 0.418], [5.515, 7.209, 0.527], [8.496, 5.338, 4.342]], "O": [[9.655, 5.075, 5.012], [6.286, 9.565, 6.9], [3.195, 9.285, 9.087], [7.041, 6.371, 6.542], [3.924, 0.385, 1.347], [6.073, 4.56, 2.008], [7.073, 1.608, 7.386], [9.492, 6.511, 7.421], [5.386, 2.823, 4.413], [0.673, 0.07, 4.769], [0.656, 0.311, 1.729], [1.909, 0.668, 7.067], [4.009, 3.037, 1.626], [6.723, 0.39, 4.803], [2.607, 1.48, 3.248], [3.74, 4.3, 9.6], [0.637, 7.612, 5.334], [1.057, 8.177, 7.728], [2.759, 8.857, 3.141], [2.264, 3.432, 7.973], [8.995, 1.732, 5.495], [6.173, 9.606, 2.404], [9.49, 0.138, 7.264], [4.428, 0.015, 4.163], [6.844, 2.757, 9.841], [4.156, 6.449, 7.521], [3.059, 6.765, 4.727], [1.136, 6.129, 2.986], [8.034, 6.558, 3.977], [0.359, 8.477, 3.047], [7.151, 1.86, 2.49], [3.743, 8.824, 6.283], [0.493, 0.03, 9.677], [4.584, 0.91, 6.334], [7.767, 4.1, 4.297], [4.243, 1.509, 8.706], [3.403, 5.79, 1.669], [8.395, 8.845, 5.567], [5.602, 4.023, 7.521], [8.2, 0.246, 0.628], [8.495, 8.451, 9.024], [1.433, 5.394, 6.865], [4.681, 5.335, 5.108], [5.261, 6.035, 10.164], [6.785, 7.72, 0.495], [9.65, 5.749, 0.794], [2.016, 1.665, 0.415], [5.615, 8.083, 4.974], [1.955, 7.519, 0.875], [9.4, 2.744, 0.719], [5.858, 10.081, 9.486], [1.081, 3.87, 2.282], [9.341, 8.08, 1.005], [7.691, 5.722, 9.083], [2.709, 4.537, 3.876], [8.293, 4.078, 7.206], [0.556, 3.107, 6.395], [8.648, 9.99, 3.22], [1.333, 4.4, 9.884], [4.435, 7.874, 1.188], [3.395, 2.902, 5.873]], "Si": [[3.074, 1.81, 1.683], [0.625, 6.832, 6.768], [8.102, 5.716, 7.539], [5.177, 9.692, 5.593], [7.119, 0.336, 3.226]]}}, "run_times": ["melt and quench on the learned potential PET-MAD-S 1.6 (with VASP's single points, to correct its pressure), 6 runs (97 to 100 atoms): 3,723 to 9,417 s each on 4 vCPUs (AMD EPYC).", "r²SCAN+rVV10 relaxation in VASP, 6 runs (97 to 100 atoms): 169 to 481 s each on 16 vCPUs (AMD EPYC, Intel Xeon).", "r²SCAN response to a field in VASP, 4 runs (97 to 100 atoms): 438 to 775 s each on 16 vCPUs (AMD EPYC, Intel Xeon).", "r²SCAN+rVV10 force constants in VASP, 4 runs (97 to 100 atoms): 505 to 705 s each on 16 vCPUs (AMD EPYC).", "r²SCAN+rVV10 elastic constants in VASP, 6 runs (97 to 100 atoms): 574 to 903 s each on 16 vCPUs (AMD EPYC, Intel Xeon).", "HSE06 levels in VASP, 4 runs (97 to 100 atoms): 73 to 138 s each on 16 vCPUs (AMD EPYC, Intel Xeon).", "r²SCAN optical spectrum in VASP, 4 runs (97 to 100 atoms): 297 to 436 s each on 16 vCPUs (AMD EPYC, Intel Xeon)."]}